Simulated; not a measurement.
{"formula": "La2Ni3Si2", "space_group": "C2/m", "property": "optical response and colour of a metal", "method": {"name": "r²SCAN", "program": "dft", "known_error": "In our tests on 21 metals, its reflectance near 633 nm missed the measured one by 4 percentage points in the median, but by 19 to 28 in copper, TiN and AuAl₂, and in an earlier test by 38 in VN."}, "notes": ["The spectrum is that of independent particles, without local fields or spin–orbit coupling. The free electrons' damping isn't calculated, but taken as 0.1 eV. The transitions between bands are smeared by 0.1 eV, and their lifetimes, which would smooth peaks and dips, are left out.", "A reflectance is a flat surface's at normal incidence, and the colour is that of its mirror reflection in daylight. They and ε are means over polarisations. The film is free-standing and has that mean ε, and the sunlight is AM1.5G. The sphere is far smaller than the wavelength, and a value for a range is a mean over photon energy.", "r²SCAN misplaces the f levels of La, so the transitions from or to them are unreliable.", "The lowest plasmon is taken as the first energy at which ε₁ rises through zero with an ε₂ under 2, or under 5 if that zero is sharp. The strongest peak of energy loss can lie far higher. Over 8 eV ε₁ often grazes zero, so the plasmon can be many eV wide, and another zero could have counted. Its energy hasn't been tested against measurement."], "structure": {"cell": {"a": 11.115, "b": 3.751, "c": 6.939, "beta": 120.29}, "sites": [["La", "4i", 0.3698, 0, 0.2473], ["Ni", "2a", 0, 0, 0], ["Ni", "4i", 0.1594, 0, 0.4208], ["Si", "4i", 0.3623, 0, 0.7831]], "relaxed_in": "r²SCAN", "starting_structure": "a calculated one from the Alexandria database"}, "values": {"unscreened_plasma_energy_of_free_electrons_eV": 3.76, "least_unscreened_plasma_energy_over_polarisations_eV": 2.77, "polarisation_of_plasmon_and_onset": "in the direction in which the crystal conducts best", "lowest_plasmon_eV": 14.23, "interband_onset_eV": null, "reflectance_percent": {"450 nm": 52, "550 nm": 53, "633 nm": 54, "650 nm": 55}, "permittivity_at_633_nm": {"ε1": -1.6, "ε2": 20}, "interband_ε2": {"0.5 eV": 58, "0.75 eV": 44, "1 eV": 32, "1.25 eV": 25, "1.5 eV": 22, "2 eV": 19, "3 eV": 11, "5 eV": 7.4}, "plasmonic_quality_−ε1/ε2_at_633_nm": 0.08, "colour_CIELAB": {"L*": 78, "a*": 0, "b*": 2, "C*": 2}, "sunlight_absorbed_by_an_opaque_piece_percent": 42, "daylight_through_a_10_nm_film_percent": 25, "width_of_hyperbolic_range_eV": 0.0, "absorption_of_a_small_sphere_in_water_um2_per_um3": {"400 to 700 nm": 17, "700 to 1350 nm": 5.7}, "mean_interband_ε2_from_800_to_2500_nm": 35}, "ground_state": {"method": "r²SCAN", "program": "dft", "energy_above_hull_meV_per_atom": 104, "magnetic_order": "none"}, "notes_on_the_results": {"notes": ["The free electrons' plasma energy is 3.76 eV (5.0 along b, 3.1 at 58° from c and 2.8 at 27° from a). The plasmon is given for light polarised in the direction in which the crystal conducts best. With the transitions between bands, the lowest plasmon lies at 14.23 eV, where that polarisation's ε₁ rises through zero and ε₂, with the free electrons' part, is 0.87.", "For light polarised in the direction in which the crystal conducts best, the ε₂ of the transitions between bands is already over 1 at 0.3 eV, the lowest energy that is looked at, so no onset is given. A clear window, in which it stays under 1 just above the plasmon, is looked for only where the plasmon lies under 5 eV.", "At 633 nm, by axis, ε is −4.0 + 22i at 4° from c, −3.2 + 21i along b and 2.5 + 15i nearly perpendicular to the bc plane. Depending on the polarisation, the reflectance runs from 47 to 59%, a contrast of 12 points.", "The absorption of a small sphere of it in water has no strong, clear peak between 0.5 and 5 eV, but rises to 61 μm² per μm³ by 5 eV. The sphere's plasmon needs ε₁ near −3.5 and a small ε₂.", "From 2.85 eV to 5.71 eV, ε₁ is negative for one polarisation and positive for another, and that is the widest of several such stretches. But to count as hyperbolic it has to be larger in size than ε₂ in both, and no such range is 0.05 eV wide. Within that stretch it comes nearest at 3.68 eV, where ε is −3.0 + 9.0i along b and 2.5 + 8.6i at 6° from a.", "The remaining notes are on the crystal's structure and ground state.", "The crystal lies 104 meV per atom above another structure of this formula, a measured one (COD 7245811) in space group P2_1/c."]}, "run_times": {"this_property": ["r²SCAN single point with independent-particle optics (7 atoms, 525 k-points, 121 bands, k·p interpolation between the k-points): 2.6 min on 4 vCPUs (Intel Xeon)."]}}